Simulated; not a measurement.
{"formula": "Ag2MgSnTe4", "space_group": "I-42m", "property": "Mössbauer parameters", "of": {"nucleus": "119Sn"}, "method": {"name": "r²SCAN+rVV10", "program": "dft", "known_error": "In our tests its isomer shifts missed 27 measured ones by 0.12 mm/s on average, and its splittings were typically a quarter off, and too large for tin(II)."}, "notes": ["The parameters are for atoms at rest. Velocities are for the γ ray of 23.87 keV. The splitting has the sign of eQVzz, for the excited level's tabulated quadrupole moment Q of −132 mb (Stone, IAEA, INDC(NDS)-0833, 2021).", "The isomer shift is against CaSnO₃ or SnO₂, from the density at the nucleus by a straight line that is fitted to the measured shifts of 27 sites. How well it ranks similar crystals hasn't been tested.", "Spin–orbit coupling is left out, which can move the gradients at and beside Sn and Te. In our tests it moved some heavy elements' by next to nothing, and Bi's in Bi₂Se₃ by over half.", "The remaining notes are on the crystal's structure and ground state.", "The ground state's two gaps alone don't show whether spin–orbit coupling has inverted the bands.", "r²SCAN+rVV10 puts Cu's and Ag's filled d levels too high, so such a compound's gap is typically 0.6 to 1.1 eV too narrow, and can close.", "With spin–orbit coupling a gap in r²SCAN+rVV10 is usually too narrow, unless the bands are inverted, so it needn't be nearer the real one than the gap without."], "caution": "The crystal's structure or ground state is in some doubt; see the notes after the results.", "structure": {"cell": {"a": 6.396, "c": 12.93}, "sites": [["Ag", "4d", 0, 0.5, 0.25], ["Mg", "2a", 0, 0, 0], ["Sn", "2b", 0, 0, 0.5], ["Te", "8i", 0.2478, 0.2478, 0.3726]], "relaxed_in": "r²SCAN+rVV10", "starting_structure": "a calculated one, made by putting other elements into a structure from the Materials Project or the Crystallography Open Database and relaxing it with the learned potential PET-OMat"}, "values": {"sites": {"Sn": {"isomer_shift_mm_per_s": 1.92, "quadrupole_splitting_mm_per_s": -0.1, "Vzz_1e21_V_per_m2": 1.18, "asymmetry": 0, "Vzz_axis": "along c"}}}, "ground_state": {"method": "r²SCAN+rVV10", "program": "dft", "energy_above_hull_meV_per_atom": 42, "magnetic_order": "none"}, "notes_on_the_results": {"notes": ["By Löwdin's projections, Sn's valence shell holds 1.39 s and 2.21 p electrons, of which the p orbital along the axis of Vzz holds 0.71 electrons, and the two across it 0.75 each on average. These counts move charge from anions to cations, so they compare only between sites with like neighbours, and to about 0.03 electron. In our tests an imbalance of under 0.2 electron followed the gradient poorly. In a few test crystals an s electron was worth about +3.6 mm/s of shift, and a p electron −0.4.", "The remaining notes are on the crystal's structure and ground state.", "Another structure of this formula, one from Alexandria in space group I-4, lies 8 meV per atom below the crystal."]}, "run_times": {"this_property": ["r²SCAN+rVV10 single point with electric field gradients (8 atoms, 147 k-points): 26 s on 4 vCPUs (AMD EPYC).", "r²SCAN+rVV10 single point (8 atoms, 147 k-points): 28 s on 4 vCPUs (AMD EPYC).", "Together these used 3.6 vCPU-minutes."]}}